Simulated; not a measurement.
{"formula": "Cs2NaCoH6", "space_group": "P-3m1", "property": "elastic stiffness", "method": {"name": "r²SCAN, from the stresses under strains of about 1% with the atoms relaxed, at 0 K", "program": "dft", "known_error": "In our tests of r²SCAN on semiconductors and insulators without moments, the bulk modulus was typically 6% from the measured one (167 crystals), and the shear modulus 4%, mostly too high (57)."}, "notes": ["The constants are the independent ones, in Voigt's notation, with x along a and y in the plane of a and b.", "The first three moduli are a polycrystal's, as Hill's means of Reuss's and Voigt's bounds, and they give the sound speeds and the Debye temperature. The hydrostatic bulk modulus is a single crystal's, in the limit of zero pressure. The minimum conductivity is Cahill's estimate of what vibrations alone would carry in the same solid fully disordered, at high temperature, and isn't the crystal's.", "An elastically stable crystal can still have unstable vibrations.", "The remaining notes are on the crystal's structure and ground state.", "The gap in r²SCAN is typically 20 to 30% too narrow, by our tests."], "caution": "Some of these results are doubtful; see the notes after them.", "structure": {"cell": {"a": 6.202, "c": 5.398}, "sites": [["Cs", "2d", "1/3", "2/3", 0.2899], ["Na", "1a", 0, 0, 0], ["Co", "1b", 0, 0, 0.5], ["H", "6i", 0.121, 0.879, 0.6622]], "relaxed_in": "r²SCAN", "starting_structure": "a calculated one from the Alexandria database"}, "values": {"bulk_modulus_GPa": 13.1, "shear_modulus_GPa": 8.2, "young_modulus_GPa": 20.3, "poisson_ratio": 0.24, "elastically_stable": true, "elastic_constants_GPa": {"C11": 28.5, "C12": 10.4, "C13": -2.0, "C33": 48.4, "C44": 3.9, "C14": 0.3}, "density_g_per_cm3": 3.27, "hydrostatic_bulk_modulus_GPa": 13.0, "bulk_modulus_bounds_GPa": [13.0, 13.1], "shear_modulus_bounds_GPa": [6.4, 10.0], "universal_anisotropy_index": 2.8, "bulk_over_shear_modulus": 1.6, "young_moduli_along_x_y_z_GPa": [24.6, 24.6, 48.2], "linear_compressibilities_along_x_y_z_per_TPa": [26.9, 26.9, 22.9], "longitudinal_sound_speed_km_per_s": 2.71, "transverse_sound_speed_km_per_s": 1.58, "mean_sound_speed_km_per_s": 1.75, "debye_temperature_K": 199, "minimum_lattice_thermal_conductivity_W_per_m_K": 0.48}, "ground_state": {"method": "r²SCAN", "program": "dft", "energy_above_hull_meV_per_atom": 0, "magnetic_order": "none"}, "notes_on_the_results": {"notes": ["The crystal is so anisotropic that its polycrystal's shear modulus, and what follows from that, is only a rough guide."]}, "run_times": {"this_property": ["r²SCAN relaxation in a fixed cell for the elastic constants, 4 runs (10 atoms, 150 k-points, 3 steps): 8 to 11 s each on 16 vCPUs (Intel Xeon), summing to 39 s.", "r²SCAN relaxation in a fixed cell for the elastic constants (10 atoms, 150 k-points, 3 steps): 16 s on 4 vCPUs (Intel Xeon).", "Together these used 11 vCPU-minutes."]}}